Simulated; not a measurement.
{"material": "amorphous Si₃₅Te₆₅", "nominal_atomic_percent": {"Si": 35.0, "Te": 65.0}, "how_its_cells_were_made": "A learned potential (a NEP) cooled 6 melts of about 100 atoms (starting temperature 1200 K) at 0.7 K/ps, under 0.3 GPa, and another, PET-MAD, annealed them. VASP, in r²SCAN+rVV10 without spin, then relaxed each glass's atoms and volume at 0 K. The melts were cooled under a load, which was chosen to bring six trial glasses near their measured densities. So fast a quench leaves more disorder than a real glass has, and the composition may really crystallise or unmix.", "cell": "Number 5 of 6. One cell's values scatter about the glass's.", "atoms_in_the_cell": {"Si": 35, "Te": 65}, "structure": {"method": "A learned potential's quench, last relaxed in r²SCAN+rVV10 by our DFT code.", "cubic_cell_side_angstrom": 15.292, "positions_angstrom": {"Si": [[11.21, 12.71, 2.65], [4.02, 11.53, 4.92], [4.13, 2.14, 2.41], [0.85, 12.97, 13.64], [15.06, 9.28, 6.84], [9.09, 2.5, 8.44], [11.12, 14.61, 1.27], [15.05, 0.49, 8.36], [5.42, 9.05, 2.87], [11.11, 3.53, 8.02], [11.7, 7.23, 0.05], [13.52, 1.35, 14.27], [3.82, 9.73, 10.37], [2.81, 11.57, 1.2], [13.19, 6.08, 6.95], [1.7, 3.78, 3.62], [3.36, 9.36, 5.75], [2.66, 11.71, 12.75], [11.66, 8.44, 12.03], [5.97, 3.2, 10.12], [7.21, 15.02, 8.68], [12.35, 5.34, 13.92], [7.62, 1.14, 1.32], [14.42, 13.06, 6.77], [12.9, 12.0, 5.3], [2.71, 1.85, 9.86], [14.02, 3.9, 6.8], [14.71, 5.92, 1.29], [6.06, 9.15, 10.56], [6.03, 1.76, 8.31], [8.1, 6.3, 1.34], [7.85, 11.77, 10.5], [13.87, 12.96, 12.96], [14.55, 2.77, 8.77], [7.03, 3.37, 1.01]], "Te": [[11.71, 5.95, 11.56], [0.54, 11.28, 0.2], [6.82, 14.03, 10.95], [5.16, 7.7, 4.98], [13.3, 4.54, 2.88], [14.65, 7.4, 8.53], [10.37, 11.95, 10.49], [5.02, 5.43, 9.39], [4.45, 1.92, 11.7], [7.44, 2.99, 6.63], [9.42, 11.25, 1.52], [8.39, 3.19, 10.81], [12.12, 2.5, 5.93], [13.76, 8.28, 1.11], [10.12, 8.68, 14.05], [8.29, 4.8, 14.62], [1.12, 8.52, 4.85], [14.03, 11.5, 10.87], [11.54, 2.99, 14.41], [3.05, 8.52, 8.21], [6.91, 13.65, 6.61], [13.2, 6.93, 4.53], [13.55, 11.82, 2.9], [2.41, 12.78, 3.39], [9.69, 0.06, 8.39], [3.18, 9.15, 1.7], [0.86, 11.42, 7.65], [10.72, 13.23, 5.1], [4.16, 3.93, 4.2], [13.55, 0.06, 1.14], [10.78, 6.01, 7.78], [14.07, 9.16, 12.34], [6.53, 8.15, 0.78], [12.35, 11.82, 14.61], [12.6, 9.74, 6.41], [2.08, 15.07, 14.36], [14.85, 5.34, 14.11], [4.66, 3.24, 0.2], [7.43, 4.72, 3.15], [1.1, 3.98, 6.04], [1.78, 5.79, 2.1], [3.68, 1.68, 7.52], [6.2, 11.34, 3.62], [9.5, 9.3, 3.51], [10.4, 6.9, 2.29], [4.33, 12.45, 14.65], [5.79, 0.32, 2.92], [12.87, 15.18, 12.28], [0.57, 2.17, 13.89], [7.07, 10.42, 12.49], [7.67, 0.29, 14.31], [1.19, 3.91, 9.92], [12.38, 2.7, 10.06], [1.28, 15.12, 10.25], [9.99, 13.7, 14.46], [10.52, 9.24, 9.95], [2.53, 9.18, 12.5], [4.18, 13.16, 6.82], [7.0, 10.38, 8.55], [3.54, 12.21, 10.43], [0.41, 15.11, 5.98], [9.81, 1.06, 2.57], [1.68, 1.5, 2.52], [6.73, 6.81, 11.09], [13.14, 14.16, 8.68]]}}, "density": {"method": "The volume that VASP's r²SCAN+rVV10 gave after the learned potential's quench.", "known_error": "It was about 4% under the measured density in 32 chalcogenide glasses and films.", "g_per_cm3": 4.31}, "thermal_conductivity": {"method": "Calculated by the harmonic theory of Allen and Feldman, in r²SCAN+rVV10 without spin, by our plane-wave PAW DFT code. That relaxed the cell's atoms again at its volume, to 0.003 eV/Å, and found its force constants by perturbation theory, at 300 eV and Γ. They were interpolated to 4×4×4 wavevectors, with the long-ranged forces of the Born charges. A mode's diffusivity sums its couplings to the others by the heat flux, and we gave that sum's delta function a Gaussian's standard deviation of 0.35 meV, which is four spacings of the lower half of the modes. The modes have Bose–Einstein statistics, and the structure is frozen at every temperature. Anharmonicity, the long free paths of sound waves, any electrons' heat and a film's interfaces are left out.", "known_error": "It usually reads low, and it failed its check on changes. For about 35 chalcogenide glasses and films at room temperature, it gave a median of about 0.75 of the measured value, and 0.6 to 1.15 for eight in ten. Most bulk selenides read about 0.7, as did Ge₂Sb₂Te₅, the best-measured film, while one laboratory's films and two Te-rich glasses mostly read high. It followed the changes among bulk Ge–Ga–Se glasses, but among like tellurides it did worse than assuming none. Other temperatures are unchecked, and many such glasses soften or crystallise below 600 K.", "at_300_k_w_per_m_k": 0.126, "along_x_y_and_z_at_300_k_w_per_m_k": [0.141, 0.139, 0.0975], "by_temperature_w_per_m_k": {"100 K": 0.111, "150 K": 0.118, "200 K": 0.122, "250 K": 0.124, "300 K": 0.126, "400 K": 0.127, "500 K": 0.128, "600 K": 0.128}}, "dielectric_response": {"method": "Perturbation theory in r²SCAN+rVV10 by our DFT code, on one shifted k-point, with the ions' part from the harmonic modes at Γ. One soft mode can dominate that part in a cell.", "known_error": "These weren't checked against measurements, and defect levels in a quenched cell's gap can inflate them. In 99 chalcogenide cells the electronic constant was a median 6% above that of a method in VASP, and the static one 9%.", "electronic_dielectric_constant": 8.4, "static_dielectric_constant": 11.1, "mean_born_charges_e": {"Si": 1.64, "Te": -0.89}}, "run_times": ["r²SCAN+rVV10 relaxation, perturbation theory with a field and Allen–Feldman sums in our DFT code (100 atoms): 2,232 s on 16 vCPUs (AMD EPYC)."]}